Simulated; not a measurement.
{"formula": "Au2O3", "space_group": "Fdd2", "property": "point defect", "of": {"defect": "interstitial H"}, "method": {"name": "r²SCAN supercell at one k-point, searched from several starting structures in PBEsol, corrected for its size, and set against HSE06's band edges", "program": "VASP 6.6.1, with our DFT code for the band edges and the permittivity, and pydefect 0.10.1 for the correction", "known_error": "This sort of defect wasn't checked systematically, but donors' levels deeper than 0.1 eV were 0.4 eV from measured ones on average, and anion vacancies' 0.6 eV; formation energies were 0.5 eV off for Schottky and Frenkel pairs, nearly all in halides, and a like calculation of neutral oxygen vacancies was 0.8 eV off."}, "notes": ["Charges from +1 to −1 were calculated, in a supercell of 80 atoms whose images lie 10.5 Å apart. There, at one mean-value k-point, away from Γ, VASP relaxed 13 defect structures with PBEsol, and then, with r²SCAN, the best at each charge that the defect held. A relaxation stops, often at its first step in the second functional, once it is predicted to gain under 4 meV more in the first or 8 meV in the second, and that gain is counted. One that runs out of steps may have up to 50 meV left. The size correction (after Kumagai and Oba) uses a static permittivity of 6.1 to 11.2 by axis.", "Only its likeliest places were calculated, so a lower one may have been missed. Only the nearest neighbours are listed, so longer bonds may be left out. HSE06 often makes so wide a gap too narrow, by a few tenths of an eV or, in the widest, by over 2 eV, so levels may lie further from one edge or both than is given, and one just inside the true gap may be missed. The edges' error also passes into the formation energies of charged states, and of those with a shallow or localised carrier.", "The remaining notes are on the crystal's structure and ground state.", "In our tests on compounds of Rh, Ir, Pd, Pt or Au with oxygen or a halogen, the gap in r²SCAN was typically 30 to 50% narrower than HSE06's, which may itself be too wide."], "caution": "Some of these results are doubtful; see the notes after them.", "values": {"host_band_gap_eV": 2.52, "stable_charges": [1, 0], "further_charges_may_be_stable": true, "transition_levels": [{"charges": "+1/0", "above_valence_band_eV": null, "below_conduction_band_eV": null}], "formation_energy_with_fermi_level_at_valence_band_top_eV": {"+1": -0.8, "0": null}, "formation_energy_with_fermi_level_in_mid_gap_eV": 0.46, "growth_for_these_energies": {"chemical_potentials_from_elements_at_0_K_eV": {"H": -1.45}, "in_equilibrium_with": ["elemental Au", "solid H₂O from the Materials Project"]}, "unpaired_electrons": {"+1": 0, "0": 1}}, "structure": {"cell": {"a": 10.539, "b": 12.871, "c": 3.907}, "sites": [["Au", "16b", 0.1168, 0.2045, 0], ["O", "8a", 0, 0, 0.0648], ["O", "16b", 0.0188, 0.3321, 0.1348]], "relaxed_in": "r²SCAN", "starting_structure": "a measured one from the Crystallography Open Database"}, "ground_state": {"method": "r²SCAN", "program": "our DFT code", "energy_above_hull_meV_per_atom": 0, "magnetic_order": "none"}, "notes_on_the_results": {"notes": ["Aligned by the mean electrostatic potential, HSE06's valence-band top lies 0.88 eV below r²SCAN's, and its conduction-band bottom 0.39 eV above r²SCAN's, whose gap is 1.25 eV with the supercell's settings. These values leave out spin–orbit coupling, which narrows the ground state's gap by 0.02 eV. Unless it is said below, a deep level stays put while those edges move, so its depth changes by that edge's shift.", "It isn't known whether the defect can turn negative.", "At a charge of +1, it has 1 O at 1.00 Å. At a charge of 0 the defect has the localised electron. 37% of its orbital is on one Au, with 34% in all on four O nearby. The Au's 4 bonds to O, of 2.01 to 2.04 Å, lengthen by between 0.06 and 0.14 Å.", "By these energies the crystal can't form from O₂ at 1000 K and 1 bar (−1.10 eV for O), so the growth that needs the least of that gas is taken, whether or not it is the best. From H₂ gas at 1000 K and 1 bar, whatever else that would form, H⁺ costs −1.54 eV with the Fermi level at the valence-band top.", "The following capture's numbers are only for information, and aren't settled, since the energy of one of its two charges isn't. At a charge of 0 the defect can capture a hole from the valence-band top, which frees 1.86 eV. The atoms then move, by 1.7 amu^½ Å in mass-weighted distance, and give 0.27 eV to phonons, so the emission peaks at 1.59 eV. Of that relaxation, 0.02 eV is the correction for the cell's size, mostly for the ions' polarisation beyond it. The motion and its forces are only those within the cell. By the forces that set off that motion, the phonons' mean energy is 53 meV, and so the Huang–Rhys factor is 5.2. That makes the band 0.28 eV wide at half its height in the cold, and 0.32 eV at 300 K. The two states' parabolas cross 2.3 eV up, which is the classical barrier to capture without light. Any error in HSE06's gap passes into these energies.", "At a charge of 0 the electron is loosely trapped. In our tests such ones came out up to 1.1 eV deeper than in HSE06, so that charge's energy and levels aren't settled.", "These numbers aren't settled, and are only for information. With the Fermi level at the valence-band top, the formation energy came out at 1.06 eV at a charge of 0. A localised carrier's energy is from an orbital of the distorted cell without it, and moves with its band edge from r²SCAN to HSE06. Counted from the valence-band top, the runs put the level (+1/0) at 1.86 eV.", "Steam and hydrogen's other gaseous compounds are counted only as solids at 0 K, so in a crystal that hydrogen reduces easily the true formation energy is higher. With the Fermi level less than 0.80 eV above the valence-band top its energy is below zero, so it would form until it had pushed the Fermi level back."]}, "run_times": {"this_property": ["Our DFT code, r²SCAN single point (10 atoms, 81 k-points): 7 s on 4 vCPUs (AMD EPYC).", "Our DFT code, HSE06 single point with band energies (10 atoms, 162 k-points, bands at 3 k-points): 98 s on 16 vCPUs (AMD EPYC).", "Our DFT code, r²SCAN single point with band energies (10 atoms, 192 k-points, bands at 4 k-points): 13 s on 4 vCPUs (AMD EPYC).", "Our DFT code, r²SCAN DFPT Γ-point phonons, permittivity and Born charges with their ground state (10 atoms, 160 k-points, further k-points of its own for the field's response): 37 s on 16 vCPUs (AMD EPYC).", "pydefect, finite-size charge corrections, 20 runs: 2 to 4 s each on 4 vCPUs (AMD EPYC), summing to 53 s.", "Its runs, timed or not, include those on the perfect crystal, and any on an element, but not those behind its hull of competing phases."]}}